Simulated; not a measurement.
{"formula": "La2MgIr4Ge3", "space_group": "P-4m2", "property": "Bader charges", "method": {"name": "r²SCAN, with Bader's analysis of the density", "program": "our DFT code", "known_error": "In our tests on over 100 crystals, our DFT code's and VASP's mean charges of an element differed by 0.01 e in the median, and by about 0.3 e at most, in perchlorates, where our DFT code's match a calculation with all the electrons."}, "notes": ["Sites are numbered by element in the order of the structure's list, and are given only where an element's atoms differ by 0.05 e or more.", "A Bader charge is not an oxidation state: in a salt it's usually smaller, and in an alloy it also counts how the atoms share the space.", "Our own script averages the atoms' charges, and gives any maximum of the density on a bond between two like atoms of a non-metal or metalloid to those atoms.", "Electrons between the atoms, as in an electride, count as an atom's unless the density has a maximum there.", "The values leave out spin–orbit coupling."], "values": {"mean_charges_e": {"La": 1.62, "Mg": 1.56, "Ir": -1.31, "Ge": 0.14}, "charges_of_unlike_sites_e": {"Ir1": -0.85, "Ir2": -0.87, "Ir3": -1.76, "Ge1": -0.1, "Ge2": 0.27}, "mean_basin_volumes_Å3": {"La": 20.4, "Mg": 5.6, "Ir": 24.0, "Ge": 15.6}}, "structure": {"cell": {"a": 4.211, "c": 10.675}, "sites": [["La", "2g", 0, 0.5, 0.2516], ["Mg", "1a", 0, 0, 0], ["Ir", "1c", 0.5, 0.5, 0.5], ["Ir", "1d", 0, 0, 0.5], ["Ir", "2g", 0, 0.5, 0.857], ["Ge", "1b", 0.5, 0.5, 0], ["Ge", "2g", 0, 0.5, 0.6245]], "relaxed_in": "r²SCAN", "starting_structure": "a calculated one from the Alexandria database"}, "ground_state": {"method": "r²SCAN", "program": "our DFT code", "energy_above_hull_meV_per_atom": 0, "magnetic_order": "none"}, "run_times": {"this_property": ["Our DFT code, r²SCAN single point with Bader charges (10 atoms, 486 k-points): 45 s on 4 vCPUs (AMD EPYC)."]}}